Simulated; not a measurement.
{"formula": "Ba3V2O7", "space_group": "I4/mmm", "property": "a calculation that gave no result", "of": {"calculation": "a search for hops in a learned potential", "settings": {"ion": "O", "by": "interstitial"}}, "method": {"name": "a search for hops in a learned potential, for the crystal as relaxed in r²SCAN+U (U = 1 eV on V)", "program": "UPET 0.3.1, and the DFT code"}, "notes": ["The remaining notes are on the crystal's structure and ground state.", "r²SCAN+U can choose the wrong magnetic order, or give one to a crystal that really has none.", "A U can give moments to a compound with one d electron that really has none, as it does the metal SrVO₃, and VO₂, whose ions really pair."], "caution": "The crystal's structure or ground state is in some doubt; see the notes after the results.", "structure": {"cell": {"a": 4.03, "c": 20.74}, "sites": [["Ba", "2a", 0, 0, 0], ["Ba", "4e", 0, 0, 0.1796], ["V", "4e", 0, 0, 0.4054], ["O", "2b", 0, 0, 0.5], ["O", "4e", 0, 0, 0.3169], ["O", "8g", 0, 0.5, 0.0938]], "relaxed_in": "r²SCAN+U (U = 1 eV on V)", "starting_structure": "a calculated one from the Open Quantum Materials Database"}, "ground_state": {"method": "r²SCAN+U", "program": "dft", "energy_above_hull_meV_per_atom": 52, "magnetic_order": "antiferromagnetic"}, "notes_on_the_results": {"notes": ["No barrier is given for interstitial O, since the learned potential PET-OMat lets the extra O bond to another, as a neutral atom would and an ion wouldn't, so it may have missed the ion's own hops. So DFT had no sound path to calculate. The search ran in the learned potential PET-OMat, in a supercell of 48 atoms that repeats every 8.1 Å, with the crystal's lattice held. The interstitial and its saddles were then relaxed again in a cell of 288 atoms (15.7 Å), whose energies are given. The potential has no notion of charge. In PET-OMat the perfect supercell is slightly unstable: relaxed from small random shifts, its atoms end up to 0.10 Å from their sites, and its energy falls by 1.5 meV per atom, or 0.07 eV in all. The hops are those of the distorted supercell, with one of each kind standing for the rest. The interstitial can rest in several forms. Form A is at (0.00, 0.50, 0.25), with 4 Ba at 2.41 Å and 4 O at 2.64 to 2.71 Å. Form B, which is 0.42 eV higher, is at (0.21, 0.50, 0.22), with 1 O at 1.48 Å. Energies are counted from the interstitial's lowest form. The interstitial's lowest hops are one from form B to form B, in which 2 atoms move together, by 1.43 and 1.43 Å, with its saddle at 1.17 eV (0.70 in the smaller cell); another from form B to form B, in which 2 atoms move together, by 1.43 and 1.43 Å, at 1.21 eV (0.75 in the smaller cell); one from form A to form B, of 1.01 Å, at 1.21 eV (0.85 in the smaller cell). Of 8 candidate hops, 4 were followed to a saddle, and 1 of those proved to be several hops in a row. As the potential relaxes them, without DFT, the hops that it followed to a saddle cross the crystal in the ab plane at 1.21 eV, which fails a check and may be far off. That figure doesn't count as a value. Every barrier, place, length and energy here, but the perfect crystal's, comes from structures that the learned potential relaxed and DFT didn't. The potential's own figures are also in doubt, since the interstitial's forms shift against each other by 0.49 eV between supercells of 48 and 288 atoms. Within one search, any second potential only recalculates the energies, with no atom moved, and its figures aren't given here.", "The remaining notes are on the crystal's structure and ground state.", "The lowest calculated mixture of competing phases rests on the fitted energy of V, with which that metal's compounds are usually off by 0.1 eV for each of its atoms, and seldom by over 0.3. Alloys and other metal-rich compounds of V are left out in r²SCAN+U, and one of them might lower the mixture."]}, "run_times": {"this_calculation": ["The learned potential PET-OMat, relaxations and nudged elastic bands for an interstitial's hops, then single points of the smaller cell in MACE-MPA-0 (49 atoms, at least 4 paths, minima and saddles relaxed again with 289 atoms): 20 min on 16 vCPUs (Intel Xeon)."]}}